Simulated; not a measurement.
{"formula": "AgTe", "space_group": "Pnma", "property": "electric field gradients and quadrupole couplings", "method": {"name": "r²SCAN+rVV10", "program": "dft", "known_error": "In our tests on 74 crystals, 83 quadrupole couplings of various elements lay typically 10% from the measured ones, and within 25% four times in five, though small ones can be far off."}, "notes": ["The gradients are for atoms at rest. Vzz is the tensor's principal value of largest size. A site's number counts its element's sites in the structure's order.", "Spin–orbit coupling is left out, which can move the gradients at and beside Te. In our tests it moved some heavy elements' by next to nothing, and Bi's in Bi₂Se₃ by over half.", "The remaining notes are on the crystal's structure and ground state.", "r²SCAN+rVV10 puts Cu's and Ag's filled d levels too high, so such a compound's gap is typically 0.6 to 1.1 eV too narrow, and can close."], "caution": "The crystal's structure or ground state is in some doubt; see the notes after the results.", "values": {"sites": {"Ag1": {"Vzz_1e21_V_per_m2": -2.98, "asymmetry": 0.57, "Vzz_axis": "towards a neighbouring Te"}, "Ag2": {"Vzz_1e21_V_per_m2": 5.11, "asymmetry": 0.27, "Vzz_axis": "at 88° to its shortest bond (to Te)"}, "Ag3": {"Vzz_1e21_V_per_m2": 7.19, "asymmetry": 0.64, "Vzz_axis": "at 85° to its shortest bond (to Te)"}, "Te1": {"Vzz_1e21_V_per_m2": -71.8, "asymmetry": 0.15}, "Te2": {"Vzz_1e21_V_per_m2": -4.52, "asymmetry": 0.79}, "Te3": {"Vzz_1e21_V_per_m2": 42.6, "asymmetry": 0.17}}}, "structure": {"cell": {"a": 19.889, "b": 8.941, "c": 4.656}, "sites": [["Ag", "4c", 0.0578, 0.25, 0.2099], ["Ag", "4c", 0.3457, 0.25, 0.2155], ["Ag", "8d", 0.0688, 0.4959, 0.6086], ["Te", "4c", 0.2402, 0.25, 0.8109], ["Te", "4c", 0.4746, 0.25, 0.7993], ["Te", "8d", 0.1586, 0.0226, 0.0692]], "relaxed_in": "r²SCAN+rVV10", "starting_structure": "a calculated one from the Materials Project"}, "ground_state": {"method": "r²SCAN+rVV10", "program": "dft", "energy_above_hull_meV_per_atom": 8, "magnetic_order": "none"}, "notes_on_the_results": {"notes": ["By Löwdin's projections, Ag1's d orbitals hold 9.90 electrons, and dxy + dx²−y² − (dxz + dyz)/2 − dz² is +0.02, with z along the axis of Vzz; Ag2's d orbitals hold 9.91 electrons, and dxy + dx²−y² − (dxz + dyz)/2 − dz² is 0.00, with z along the axis of Vzz; Ag3's d orbitals hold 9.89 electrons, and dxy + dx²−y² − (dxz + dyz)/2 − dz² is −0.02, with z along the axis of Vzz. These counts move charge from anions to cations, so they compare only between sites with like neighbours, and to about 0.03 electron. A positive imbalance makes Vzz more positive, but uneven p orbitals, which aren't counted, often outweigh it.", "The remaining notes are on the crystal's structure and ground state.", "Learned potentials relaxed some other structures of this formula and put them higher, and DFT didn't calculate them, so one may still be lower."]}, "run_times": {"this_property": ["r²SCAN+rVV10 single point with electric field gradients (32 atoms, 48 k-points): 40 s on 16 vCPUs (AMD EPYC).", "r²SCAN+rVV10 single point (32 atoms, 48 k-points): 77 s on 16 vCPUs (AMD EPYC).", "Together these used 31 vCPU-minutes."]}}